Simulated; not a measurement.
{"formula": "Ba4In2Te2S5", "space_group": "P4/mbm", "property": "core-level binding energy in X-ray photoemission", "of": {"line": "Ba 3d5/2"}, "method": {"name": "HSE06 without the valence electrons' spin–orbit coupling, with a core electron taken out of one atom in a supercell of 52 atoms, and the valence electrons relaxed (ΔSCF)", "program": "dft", "known_error": "In our tests without moments, this calculation in HSE06 put 15 measured lines of elements past Ti too low by 0.4 to 2.8 eV, and in our runs it put the 3d lines of Ba and Cs about 5 eV below estimates that add r²SCAN's shift to the metal's measured line, so only differences between one element's crystals should be set against measurements."}, "notes": ["The hole leaves the supercell charged. The DFT code adds 0.31 eV for its periodic images, with the electrons' permittivity of 5.7 to 6.2 that it gives in r²SCAN.", "Counted from the valence band's top, an energy tells as much of that top as of the atom's charge, and a spectrum that is counted from the Fermi level would lie higher.", "If the valence band's top is mainly of the p states of Te, spin–orbit coupling would raise it, and the energy with it, by tenths of an eV.", "The sites of Ba are numbered as the structure lists them, and a value without a site is the mean over its atoms.", "The energies are the calculation's own, with no measured line to set their scale. In the supercell, the DFT code's search for a lower state of the electrons was off. Satellites, vibrations and surfaces are left out.", "The remaining notes are on the crystal's structure and ground state.", "The gap in r²SCAN+rVV10 is typically 20 to 30% too narrow, by our tests.", "With spin–orbit coupling a gap in r²SCAN+rVV10 is usually too narrow, so it needn't be nearer the real one than the gap without."], "structure": {"cell": {"a": 8.37, "c": 11.042}, "sites": [["Ba", "4e", 0, 0, 0.2815], ["Ba", "4g", 0.1576, 0.6576, 0], ["In", "4f", 0, 0.5, 0.3396], ["Te", "4h", 0.185, 0.685, 0.5], ["S", "2a", 0, 0, 0], ["S", "8k", 0.3433, 0.8433, 0.1952]], "relaxed_in": "r²SCAN+rVV10", "starting_structure": "a calculated one from the Materials Project"}, "values": {"binding_energy_from_the_valence_band_top_eV": 774.92, "binding_energy_from_the_valence_band_top_by_site_eV": {"Ba1": 775.2, "Ba2": 774.63}, "counted_from": "the valence band's top"}, "ground_state": {"method": "r²SCAN+rVV10", "program": "dft", "energy_above_hull_meV_per_atom": 0, "magnetic_order": "none"}, "notes_on_the_results": {"notes": ["The same calculation in plain r²SCAN gives a mean of 778.10 eV. Part of that difference is the core's own, and alike in all of the element's crystals."]}, "run_times": {"this_property": ["HSE06 single point (26 atoms, 2×2×2 k-mesh): 24 s on 16 vCPUs (AMD EPYC).", "r²SCAN DFPT permittivity and Born charges with their ground state (26 atoms, 36 k-points, further k-points of its own for the field's response): 39 s on 16 vCPUs (AMD EPYC).", "pydefect, image-charge correction: 1 s on 4 vCPUs (Intel Xeon).", "HSE06 ΔSCF core-level binding energy from a ground state and a spin-polarised core-hole run, 2 runs (52 atoms, 4 k-points): 25 to 39 min each on 32 vCPUs (Intel Xeon).", "r²SCAN+rVV10 single point (26 atoms, 2×2×2 k-mesh): 19 s on 4 vCPUs (AMD EPYC).", "r²SCAN single point (26 atoms, 2×2×2 k-mesh): 17 s on 4 vCPUs (AMD EPYC).", "r²SCAN ΔSCF core-level binding energy from a ground state and a spin-polarised core-hole run, 2 runs (52 atoms, 4 k-points): 69 to 78 s each on 16 vCPUs (AMD EPYC).", "Together these used 35 vCPU-hours."]}}